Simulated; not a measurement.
{"formula": "Na4ThMo4O16", "space_group": "I4_1/a", "property": "effective masses", "method": {"name": "r²SCAN without spin–orbit coupling or phonons, as the bare bands' conductivity masses, averaged over each edge's carriers at 300 K", "program": "The DFT code and BoltzTraP2 26.3.1"}, "notes": ["A carrier's mass is the harmonic mean over directions.", "The distance to the next band is the least at one k-point, among the states within 0.1 eV of the edge.", "A density-of-states mass gives the effective density of states at 300 K, and can lie under the conductivity mass where a band isn't parabolic.", "In reality an actinide's 5f bands are much changed by spin–orbit coupling and by correlation, which are left out, so the figures for any edge that is made of them are only a rough guide.", "Coordinates of k are in the reciprocal axes of the conventional cell.", "The remaining notes are on the crystal's structure and ground state.", "In a wide-gap oxide of Ti, V, Nb, Ta, Mo or W, the gap in r²SCAN is typically 0 to 15% below the measured edge of absorption, by our tests."], "caution": "Some of these results are doubtful; see the notes after them.", "values": {"electron_mass_mₑ": 4.0, "electron_masses_by_direction_mₑ": {"in the ab plane": 3.4, "along c": 6.8}, "electron_density_of_states_mass_mₑ": 3.6, "effective_density_of_conduction_states_at_300_K_per_cm3": 1.7e+20, "conduction_bottom_at": "Γ", "distance_to_the_next_conduction_band_eV": 0.05, "hole_mass_mₑ": 11, "hole_masses_by_direction_mₑ": {"in the ab plane": 12, "along c": 11}, "hole_density_of_states_mass_mₑ": 14, "effective_density_of_valence_states_at_300_K_per_cm3": 1.3e+21, "valence_top_at": "near k = (0.21, 0.41, 0)", "distance_to_the_next_valence_band_eV": 0.0}, "structure": {"origin_choice": 2, "cell": {"a": 11.435, "c": 11.807}, "sites": [["Na", "16f", 0.1198, 0.0316, 0.3438], ["Th", "4a", 0, 0.25, 0.125], ["Mo", "16f", 0.0917, 0.0689, 0.8669], ["O", "16f", 0.0399, 0.4088, 0.7975], ["O", "16f", 0.0605, 0.3637, 0.2873], ["O", "16f", 0.0887, 0.4288, 0.06], ["O", "16f", 0.1781, 0.4561, 0.4805]], "relaxed_in": "r²SCAN", "starting_structure": "a calculated one from the Materials Project"}, "ground_state": {"method": "r²SCAN", "program": "dft", "energy_above_hull_meV_per_atom": 0, "magnetic_order": "none"}, "notes_on_the_results": {"notes": ["The valence band comes within 0.02 eV of its top at Γ too."], "on_the_method": {"known_error": "We have no test on bands as narrow as its electrons' and holes', whose masses depend strongly on the functional, and whose real carriers often hop as small polarons."}}, "run_times": {"this_property": ["r²SCAN single point with band energies, 6 runs (50 atoms, 16 k-points): from 9 s (bands at 2 k-points) to 3.6 min (bands at 320 k-points) on 16 vCPUs (AMD EPYC), summing to 9.2 min.", "BoltzTraP2, band interpolation and Boltzmann transport (50 atoms, 31 bands, 233 irreducible k-points): 7 s on 4 vCPUs (AMD EPYC).", "Together these used 2.5 vCPU-hours."]}}